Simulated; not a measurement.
{"formula": "AgIO4", "space_group": "I4_1/a", "property": "refractive index and optical absorption", "method": {"name": "r²SCAN by independent particles, moved to HSE06's gap, without excitons, local fields, phonons or spin–orbit coupling", "program": "dft", "known_error": "In our tests on 54 crystals with direct gaps over 1.2 eV, it missed the refractive index measured below the gap by 3% on average, while Abbe numbers were about a quarter too high, and absorption near the edge was often only half the measured."}, "notes": ["The onsets share the error of HSE06's gap. In our tests on 80 compounds of Cu or Ag, HSE06 missed the measured gap by 0.35 eV on average, and was usually too narrow.", "The remaining notes are on the crystal's structure and ground state.", "A real form can lie above another if it is made at high pressure or temperature. DFT can also misrank two forms, as r²SCAN puts rutile above anatase, and hcp Co above bcc.", "r²SCAN puts Cu's and Ag's filled d levels too high, so such a compound's gap is typically 0.8 to 1.5 eV too narrow, and can close."], "caution": "Some of these results are doubtful; see the notes after them.", "structure": {"origin_choice": 2, "cell": {"a": 5.359, "c": 11.878}, "sites": [["Ag", "4a", 0, 0.25, 0.125], ["I", "4b", 0, 0.25, 0.625], ["O", "16f", 0.1499, 0.0125, 0.7071]], "relaxed_in": "r²SCAN", "starting_structure": "a calculated one from the Materials Project"}, "values": {"refractive_index_at_long_wavelengths": 2.18, "electronic_permittivity": 4.75, "refractive_index_at_589_nm": 2.43, "refractive_index_at_589_nm_by_polarisation": {"across c": 2.46, "along c": 2.38}, "birefringence_at_long_wavelengths": 0.043, "birefringence_at_589_nm": 0.076, "abbe_number": null, "onset_of_direct_absorption_at_1_per_μm_eV": 2.13, "onset_above_band_gap_eV": 0.47, "onset_of_direct_absorption_at_10_per_μm_eV": 3.0, "direct_absorption_at_589_nm_per_μm": 0.67, "efficiency_of_an_ideal_solar_cell_0.5_μm_thick_by_direct_absorption_percent": 15.0}, "ground_state": {"method": "r²SCAN", "program": "dft", "energy_above_hull_meV_per_atom": 147, "magnetic_order": "none"}, "notes_on_the_results": {"notes": ["Every transition is moved up by 1.21 eV, which makes the least direct gap 1.96 eV, as in HSE06. The band gap in HSE06 is 1.66 eV, and without phonons nothing is absorbed between the two.", "The transition across r²SCAN's least direct gap, at Γ, is forbidden or nearly so: its Kane energy 2|p|²/m is under 0.01 eV. The first transition at that point whose mean Kane energy is 1 eV or more lies 1.34 eV higher.", "The polarisations' onsets lie close together: their spread, from where one reaches 1 per μm to where all do, is 0.01 eV.", "Up to 9 eV, the mean ε₂, smoothed, has peaks of 4.7 at 4.2 eV and 3.3 at 7.0 eV.", "Light of 589 nm lies above the direct gap, so the index there is the real part of a complex one, which we haven't tested and which can change fast with the wavelength. The mean index rises by 0.1530 from 656 to 486 nm, for an Abbe number of 9.4, which doesn't count, since the crystal absorbs at or near those wavelengths.", "Sunlight (AM1.5G) offers 23.6 mA/cm² above the band gap of 1.66 eV, of which a film 500 nm thick on a mirror, with no reflection at its front, absorbs 12.1 by direct transitions. With only the radiative loss of a perfect absorber with that gap, a film's efficiency would be 15.0%. With so indirect a gap a real film also absorbs with a phonon's help, as silicon does, and could be far more efficient. That is as uncertain as the absorption near the edge.", "The shift exceeds the gap that it corrects, so the strength of the absorption near the edge is uncertain. If p, d or f levels of I form a band edge, spin–orbit coupling mixes them, which can brighten a weak or forbidden transition, though not one that parity forbids.", "Spin–orbit coupling, which is left out, narrows the least direct gap by 0.15 eV, and may move the onsets by as much.", "The remaining notes are on the crystal's structure and ground state.", "Another structure of this formula, one built by analogy with a form of CuIO₄, in space group Pnma, lies 28 meV per atom below the crystal."]}, "run_times": {"this_property": ["HSE06 single point with band energies (12 atoms, 75 k-points, bands at 5 k-points): 32 s on 16 vCPUs (AMD EPYC).", "r²SCAN single point with independent-particle optics, 2 runs (12 atoms, 200 k-points): 10 s (1 k-point for the optics, 17 empty bands) and 2.0 min (37 empty bands) on 4 vCPUs (AMD EPYC).", "Together these used 17 vCPU-minutes."]}}